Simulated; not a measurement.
{"formula": "Mn2As2O7", "space_group": "C2/m", "property": "electronic permittivity and Born charges", "method": {"name": "HSE06 perturbation theory, with the ions held, on the structure from r²SCAN+U (U = 1.7 eV on Mn), in its magnetic order", "program": "dft", "known_error": "In our tests of HSE06 on 15 magnetic insulators, beside four in which it gave no value or didn't finish, the electronic permittivity was typically 6% from the measured one, and no crystal's mean error was much over 10%, except in two compounds of Eu, whose values were 20 and 51% too high."}, "notes": ["The indices and the reflectance, at normal incidence, hold well below the gap and above the vibrations, and the polarisability is by Clausius and Mossotti's relation. A single permittivity is a mean over directions, and the single index and the reflectance follow from the mean electronic permittivity. The principal indices are listed lowest first, and the birefringence is their spread.", "Tensors have x along a and y in the plane of a and b, and a Born tensor is that of the atom at its site's listed position, with a row for each direction of the field. An element's sites are numbered in the structure's order.", "The remaining notes are on the crystal's structure and ground state.", "In our tests on oxides of divalent Mn or Ni, the gap in r²SCAN with a U was mostly too narrow, by up to 1.8 eV.", "r²SCAN+U can choose the wrong magnetic order, or give one to a crystal that really has none."], "caution": "Some of these results are doubtful; see the notes after them.", "values": {"electronic_permittivity": 3.25, "refractive_index": 1.8, "principal_refractive_indices": [1.793, 1.795, 1.822], "birefringence": 0.029, "reflectance_below_the_gap": 0.082, "electronic_polarisability_Å3_per_formula_unit": 14.3, "electronic_permittivity_tensor": [[3.31, 0, 0.02], [0, 3.22, 0], [0.02, 0, 3.23]], "born_charges_e": [{"site": "Mn", "mean": 2.53, "tensor": [[2.54, 0, 0.09], [0, 2.57, 0], [0.12, 0, 2.48]]}, {"site": "As", "mean": 3.93, "tensor": [[4.62, 0, -0.19], [0, 3.48, 0], [-0.22, 0, 3.69]]}, {"site": "O1", "mean": -2.19, "tensor": [[-4.26, 0, 0.9], [0, -1.02, 0], [0.89, 0, -1.29]]}, {"site": "O2", "mean": -1.84, "tensor": [[-1.73, 0, -0.56], [0, -1.53, 0], [-0.45, 0, -2.26]]}, {"site": "O3", "mean": -1.76, "tensor": [[-1.64, 0, 0.1], [0.09, -2.0, 0.64], [0.05, 0.63, -1.63]]}]}, "structure": {"cell": {"a": 6.78, "b": 8.774, "c": 4.822, "beta": 102.72}, "sites": [["Mn", "4g", 0, 0.3069, 0], ["As", "4i", 0.2308, 0, 0.4055], ["O", "2c", 0, 0, 0.5], ["O", "4i", 0.3949, 0, 0.7213], ["O", "8j", 0.2346, 0.1592, 0.2149]], "relaxed_in": "r²SCAN+U (U = 1.7 eV on Mn)", "starting_structure": "a measured one from the Crystallography Open Database"}, "ground_state": {"method": "r²SCAN+U", "program": "dft", "energy_above_hull_meV_per_atom": 0, "magnetic_order": "antiferromagnetic"}, "notes_on_the_results": {"notes": ["The structure's stability wasn't tested in HSE06. In r²SCAN+U a vibration at Γ is imaginary, at 64i cm⁻¹.", "The remaining notes are on the crystal's structure and ground state.", "In rougher runs, whose k-points may differ, another magnetic order has nearly the lowest one's energy, and a gap in r²SCAN+U that is about 0.3 eV narrower."]}, "run_times": {"this_property": ["HSE06 single point (22 atoms, 18 k-points, spin-polarised): 48 s on 16 vCPUs (AMD EPYC).", "HSE06 DFPT permittivity and Born charges with their ground state (22 atoms, 18 k-points, spin-polarised): 14 min on 32 vCPUs (AMD EPYC).", "Together these used 7.7 vCPU-hours."]}}